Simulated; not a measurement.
{"formula": "MgHgCd2Se4", "space_group": "I-42m", "property": "electronic permittivity and Born charges", "method": {"name": "HSE06 perturbation theory, with the ions held, on the structure from r²SCAN+rVV10", "program": "dft", "known_error": "In our tests of HSE06 on 19 crystals without moments, the electronic permittivity was typically 2% from the measured one, and at worst 35% too low."}, "notes": ["Those differ slightly, which adds to the error of any difference between the runs, and can by itself fail a check.", "The indices and the reflectance, at normal incidence, hold well below the gap and above the vibrations, and the polarisability is by Clausius and Mossotti's relation. A single permittivity is a mean over directions, and the single index and the reflectance follow from the mean electronic permittivity. The principal indices are listed lowest first, and the birefringence is their spread.", "Tensors have x along a and y in the plane of a and b, and a Born tensor is that of the atom at its site's listed position, with a row for each direction of the field.", "The structure's stability wasn't tested in HSE06.", "The values leave out spin–orbit coupling.", "The remaining notes are on the crystal's structure and ground state.", "Without spin–orbit coupling, a narrow gap in r²SCAN+rVV10 of a compound of Sb, Te, Hg or Tl can be too wide as well as too narrow.", "With spin–orbit coupling a gap in r²SCAN+rVV10 is usually too narrow, so it needn't be nearer the real one than the gap without."], "caution": "Some of these results are doubtful; see the notes after them.", "structure": {"cell": {"a": 6.058, "c": 12.167}, "sites": [["Mg", "2a", 0, 0, 0], ["Hg", "2b", 0, 0, 0.5], ["Cd", "4d", 0, 0.5, 0.25], ["Se", "8i", 0.2424, 0.2424, 0.1233]], "relaxed_in": "r²SCAN+rVV10", "starting_structure": "a calculated one from the Alexandria database"}, "values": {"electronic_permittivity": 6.1, "refractive_index": 2.47, "principal_refractive_indices": [2.467, 2.467, 2.477], "birefringence": 0.011, "reflectance_below_the_gap": 0.179, "electronic_polarisability_Å3_per_formula_unit": 33.6, "electronic_permittivity_tensor": [[6.08, 0, 0], [0, 6.08, 0], [0, 0, 6.14]], "born_charges_e": [{"site": "Mg", "mean": 1.91, "tensor": [[2.0, 0, 0], [0, 2.0, 0], [0, 0, 1.74]]}, {"site": "Hg", "mean": 2.62, "tensor": [[2.57, 0, 0], [0, 2.57, 0], [0, 0, 2.71]]}, {"site": "Cd", "mean": 2.23, "tensor": [[2.2, -0.32, 0], [0.32, 2.2, 0], [0, 0, 2.28]]}, {"site": "Se", "mean": -2.25, "tensor": [[-2.25, -0.03, 0.06], [-0.03, -2.25, 0.06], [0.06, 0.06, -2.25]]}]}, "ground_state": {"method": "r²SCAN+rVV10", "program": "dft", "energy_above_hull_meV_per_atom": 18, "magnetic_order": "none"}, "notes_on_the_results": {"notes": ["The field's k-mesh was a little too coarse. So HSE06's response is corrected by two thirds of the change that r²SCAN shows from that mesh to a converged one, since HSE06's electronic permittivity changed by about that share in our tests. Uncorrected, the mean electronic permittivity is 6.04.", "Where the gap without exact exchange is narrow or closed, as it is here, HSE06's electronic permittivity can be far off."]}, "run_times": {"this_property": ["HSE06 single point (8 atoms, 32 k-points): 19 s on 16 vCPUs (AMD EPYC).", "HSE06 DFPT permittivity and Born charges with their ground state (8 atoms, 32 k-points): 10 min on 16 vCPUs (AMD EPYC).", "HSE06 DFPT permittivity and Born charges with their ground state (8 atoms, 147 k-points): 82 min on 32 vCPUs (AMD EPYC).", "r²SCAN DFPT permittivity and Born charges with their ground state (8 atoms, 32 k-points): 2.4 min on 4 vCPUs (AMD EPYC).", "r²SCAN DFPT permittivity and Born charges with their ground state (8 atoms, 147 k-points): 3.6 min on 16 vCPUs (AMD EPYC).", "r²SCAN DFPT permittivity and Born charges with their ground state (8 atoms, 5×5×5 k-mesh, 8×8×8 k-mesh for the density and further k-points of its own for the field's response): 44 s on 16 vCPUs (AMD EPYC).", "Together these used 48 vCPU-hours."]}}